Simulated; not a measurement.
{"series": "dissociative adsorption, as the crystal changes (reaction: SiF₄(g) → SiF₃* + F*; face: (001)-2×1; cover of the other sites: none; site: whichever two nearby dimer atoms give the lowest path)", "what_changes": "the crystal", "about": "These values are gathered from the members' own records, and the series may have further members that aren't given here. A pair of members is compared in the methods that have both. The methods disagree on it if two put it in opposite orders, each by more than any stated margin, and it's otherwise too close to tell if one is within that margin. Signs are counted likewise. A percentage is null where the mean size is within the margin. Agreement between methods doesn't show that they're right.", "quantities": [{"quantity": "the barrier from the lowest earlier minimum on the surface to the saddle, in eV", "methods_and_checks": ["Plane-wave PAW DFT on slabs in the DFT code, with no zero-point terms. A learned potential proposed the structures, r²SCAN+rVV10 converged them, and any other method is a single point on those. This sort of step missed our check against measurements. Against 3 measured activation energies of hydrides' and HCl's sticking on Si(001) and Ge(001), with zero-point terms added and the lowest of our mechanisms for each, r²SCAN+rVV10 was off by 0.33 eV on average (98% of their mean size), and too low in each. On the same structures the error was 0.26 eV (77%) in HSE06-D3(BJ), 0.21 eV (62%) in rev-vdW-DF2, 0.19 eV (57%) in RPBE. An apparent activation energy of sticking is only a rough measure of the saddle's energy from the gas. RPBE has no dispersion term, so can put a state that dispersion binds, as it does a large adsorbed molecule, far too high. The methods' agreement is therefore also counted without it."], "members": [{"member": "Ge, at whichever two nearby dimer atoms give the lowest path (bare Ge and bare Ge)", "r²SCAN+rVV10": 0.72, "HSE06-D3(BJ)": 0.8, "rev-vdW-DF2": 0.76, "RPBE": 0.87}, {"member": "Si, at whichever two nearby dimer atoms give the lowest path (bare Si and bare Si)", "r²SCAN+rVV10": 0.4, "HSE06-D3(BJ)": 0.46, "rev-vdW-DF2": 0.4, "RPBE": 0.48}], "agreement": {"margin": 0.03, "all methods but RPBE": {"on_each_member's_sign": {"agree": 2, "disagree": 0}, "on_each_pair's_order": {"agree": 1, "disagree": 0}}, "all methods": {"on_each_member's_sign": {"agree": 2, "disagree": 0}, "on_each_pair's_order": {"agree": 1, "disagree": 0}}, "HSE06-D3(BJ) against r²SCAN+rVV10": {"on_each_member's_sign": {"agree": 2, "disagree": 0}, "on_each_pair's_order": {"agree": 1, "disagree": 0}, "mean_difference": 0.07, "mean_absolute_difference_as_percent_of_the_mean_size": 12.5, "mean_absolute_difference_in_changes_between_members_as_percent_of_their_mean_size": 6.3}, "rev-vdW-DF2 against r²SCAN+rVV10": {"on_each_member's_sign": {"agree": 2, "disagree": 0}, "on_each_pair's_order": {"agree": 1, "disagree": 0}, "mean_difference": 0.02, "mean_absolute_difference_as_percent_of_the_mean_size": 3.6, "mean_absolute_difference_in_changes_between_members_as_percent_of_their_mean_size": 12.5}, "RPBE against r²SCAN+rVV10": {"on_each_member's_sign": {"agree": 2, "disagree": 0}, "on_each_pair's_order": {"agree": 1, "disagree": 0}, "mean_difference": 0.115, "mean_absolute_difference_as_percent_of_the_mean_size": 20.5, "mean_absolute_difference_in_changes_between_members_as_percent_of_their_mean_size": 21.9}}}, {"quantity": "the largest rise on the whole way from the reactants to the products, any desorption included, in eV", "methods_and_checks": ["Plane-wave PAW DFT on slabs in the DFT code, with no zero-point terms. A learned potential proposed the structures, r²SCAN+rVV10 converged them, and any other method is a single point on those. This sort of step missed our check against measurements. Against 3 measured activation energies of hydrides' and HCl's sticking on Si(001) and Ge(001), with zero-point terms added and the lowest of our mechanisms for each, r²SCAN+rVV10 was off by 0.33 eV on average (98% of their mean size), and too low in each. On the same structures the error was 0.26 eV (77%) in HSE06-D3(BJ), 0.21 eV (62%) in rev-vdW-DF2, 0.19 eV (57%) in RPBE. An apparent activation energy of sticking is only a rough measure of the saddle's energy from the gas. RPBE has no dispersion term, so can put a state that dispersion binds, as it does a large adsorbed molecule, far too high. The methods' agreement is therefore also counted without it."], "members": [{"member": "Ge, at whichever two nearby dimer atoms give the lowest path (bare Ge and bare Ge)", "r²SCAN+rVV10": 0.72, "HSE06-D3(BJ)": 0.8, "rev-vdW-DF2": 0.76, "RPBE": 0.96}, {"member": "Si, at whichever two nearby dimer atoms give the lowest path (bare Si and bare Si)", "r²SCAN+rVV10": 0.4, "HSE06-D3(BJ)": 0.46, "rev-vdW-DF2": 0.4, "RPBE": 0.57}], "agreement": {"margin": 0.03, "all methods but RPBE": {"on_each_member's_sign": {"agree": 2, "disagree": 0}, "on_each_pair's_order": {"agree": 1, "disagree": 0}}, "all methods": {"on_each_member's_sign": {"agree": 2, "disagree": 0}, "on_each_pair's_order": {"agree": 1, "disagree": 0}}, "HSE06-D3(BJ) against r²SCAN+rVV10": {"on_each_member's_sign": {"agree": 2, "disagree": 0}, "on_each_pair's_order": {"agree": 1, "disagree": 0}, "mean_difference": 0.07, "mean_absolute_difference_as_percent_of_the_mean_size": 12.5, "mean_absolute_difference_in_changes_between_members_as_percent_of_their_mean_size": 6.3}, "rev-vdW-DF2 against r²SCAN+rVV10": {"on_each_member's_sign": {"agree": 2, "disagree": 0}, "on_each_pair's_order": {"agree": 1, "disagree": 0}, "mean_difference": 0.02, "mean_absolute_difference_as_percent_of_the_mean_size": 3.6, "mean_absolute_difference_in_changes_between_members_as_percent_of_their_mean_size": 12.5}, "RPBE against r²SCAN+rVV10": {"on_each_member's_sign": {"agree": 2, "disagree": 0}, "on_each_pair's_order": {"agree": 1, "disagree": 0}, "mean_difference": 0.205, "mean_absolute_difference_as_percent_of_the_mean_size": 36.6, "mean_absolute_difference_in_changes_between_members_as_percent_of_their_mean_size": 21.9}}}, {"quantity": "the saddle's energy from the gas, in eV", "methods_and_checks": ["Plane-wave PAW DFT on slabs in the DFT code, with no zero-point terms. A learned potential proposed the structures, r²SCAN+rVV10 converged them, and any other method is a single point on those. This sort of step missed our check against measurements. Against 3 measured activation energies of hydrides' and HCl's sticking on Si(001) and Ge(001), with zero-point terms added and the lowest of our mechanisms for each, r²SCAN+rVV10 was off by 0.33 eV on average (98% of their mean size), and too low in each. On the same structures the error was 0.26 eV (77%) in HSE06-D3(BJ), 0.21 eV (62%) in rev-vdW-DF2, 0.19 eV (57%) in RPBE. An apparent activation energy of sticking is only a rough measure of the saddle's energy from the gas. RPBE has no dispersion term, so can put a state that dispersion binds, as it does a large adsorbed molecule, far too high. The methods' agreement is therefore also counted without it."], "members": [{"member": "Ge, at whichever two nearby dimer atoms give the lowest path (bare Ge and bare Ge)", "r²SCAN+rVV10": 0.41, "HSE06-D3(BJ)": 0.44, "rev-vdW-DF2": 0.52, "RPBE": 0.96}, {"member": "Si, at whichever two nearby dimer atoms give the lowest path (bare Si and bare Si)", "r²SCAN+rVV10": 0.08, "HSE06-D3(BJ)": 0.09, "rev-vdW-DF2": 0.13, "RPBE": 0.57}], "agreement": {"margin": 0.03, "all methods but RPBE": {"on_each_member's_sign": {"agree": 2, "disagree": 0}, "on_each_pair's_order": {"agree": 1, "disagree": 0}}, "all methods": {"on_each_member's_sign": {"agree": 2, "disagree": 0}, "on_each_pair's_order": {"agree": 1, "disagree": 0}}, "HSE06-D3(BJ) against r²SCAN+rVV10": {"on_each_member's_sign": {"agree": 2, "disagree": 0}, "on_each_pair's_order": {"agree": 1, "disagree": 0}, "mean_difference": 0.02, "mean_absolute_difference_as_percent_of_the_mean_size": 8.2, "mean_absolute_difference_in_changes_between_members_as_percent_of_their_mean_size": 6.1}, "rev-vdW-DF2 against r²SCAN+rVV10": {"on_each_member's_sign": {"agree": 2, "disagree": 0}, "on_each_pair's_order": {"agree": 1, "disagree": 0}, "mean_difference": 0.08, "mean_absolute_difference_as_percent_of_the_mean_size": 32.7, "mean_absolute_difference_in_changes_between_members_as_percent_of_their_mean_size": 18.2}, "RPBE against r²SCAN+rVV10": {"on_each_member's_sign": {"agree": 2, "disagree": 0}, "on_each_pair's_order": {"agree": 1, "disagree": 0}, "mean_difference": 0.52, "mean_absolute_difference_as_percent_of_the_mean_size": 212.2, "mean_absolute_difference_in_changes_between_members_as_percent_of_their_mean_size": 18.2}}}, {"quantity": "the adsorption energy, in eV", "methods_and_checks": ["Plane-wave PAW DFT on slabs in the DFT code, with no zero-point terms. A learned potential proposed the structures, r²SCAN+rVV10 converged them, and any other method is a single point on those. This sort of step missed our check against measurements. Against 3 measured activation energies of hydrides' and HCl's sticking on Si(001) and Ge(001), with zero-point terms added and the lowest of our mechanisms for each, r²SCAN+rVV10 was off by 0.33 eV on average (98% of their mean size), and too low in each. On the same structures the error was 0.26 eV (77%) in HSE06-D3(BJ), 0.21 eV (62%) in rev-vdW-DF2, 0.19 eV (57%) in RPBE. An apparent activation energy of sticking is only a rough measure of the saddle's energy from the gas. RPBE has no dispersion term, so can put a state that dispersion binds, as it does a large adsorbed molecule, far too high. The methods' agreement is therefore also counted without it."], "members": [{"member": "Ge, at whichever two nearby dimer atoms give the lowest path (bare Ge and bare Ge)", "r²SCAN+rVV10": -0.31, "HSE06-D3(BJ)": -0.36, "rev-vdW-DF2": -0.24, "RPBE": 0.09}, {"member": "Si, at whichever two nearby dimer atoms give the lowest path (bare Si and bare Si)", "r²SCAN+rVV10": -0.32, "HSE06-D3(BJ)": -0.37, "rev-vdW-DF2": -0.27, "RPBE": 0.09}], "agreement": {"margin": 0.03, "all methods but RPBE": {"on_each_member's_sign": {"agree": 2, "disagree": 0}, "on_each_pair's_order": {"agree": 0, "disagree": 0, "too_close_to_tell": 1}}, "all methods": {"on_each_member's_sign": {"agree": 0, "disagree": 2}, "on_each_pair's_order": {"agree": 0, "disagree": 0, "too_close_to_tell": 1}}, "HSE06-D3(BJ) against r²SCAN+rVV10": {"on_each_member's_sign": {"agree": 2, "disagree": 0}, "on_each_pair's_order": {"agree": 0, "disagree": 0, "too_close_to_tell": 1}, "mean_difference": -0.05, "mean_absolute_difference_as_percent_of_the_mean_size": 15.9, "mean_absolute_difference_in_changes_between_members_as_percent_of_their_mean_size": null}, "rev-vdW-DF2 against r²SCAN+rVV10": {"on_each_member's_sign": {"agree": 2, "disagree": 0}, "on_each_pair's_order": {"agree": 0, "disagree": 0, "too_close_to_tell": 1}, "mean_difference": 0.06, "mean_absolute_difference_as_percent_of_the_mean_size": 19.0, "mean_absolute_difference_in_changes_between_members_as_percent_of_their_mean_size": null}, "RPBE against r²SCAN+rVV10": {"on_each_member's_sign": {"agree": 0, "disagree": 2}, "on_each_pair's_order": {"agree": 0, "disagree": 0, "too_close_to_tell": 1}, "mean_difference": 0.405, "mean_absolute_difference_as_percent_of_the_mean_size": 128.6, "mean_absolute_difference_in_changes_between_members_as_percent_of_their_mean_size": null}}}, {"quantity": "the reaction energy, in eV", "methods_and_checks": ["Plane-wave PAW DFT on slabs in the DFT code, with no zero-point terms. A learned potential proposed the structures, r²SCAN+rVV10 converged them, and any other method is a single point on those. This sort of step missed our check against measurements. Against 3 measured activation energies of hydrides' and HCl's sticking on Si(001) and Ge(001), with zero-point terms added and the lowest of our mechanisms for each, r²SCAN+rVV10 was off by 0.33 eV on average (98% of their mean size), and too low in each. On the same structures the error was 0.26 eV (77%) in HSE06-D3(BJ), 0.21 eV (62%) in rev-vdW-DF2, 0.19 eV (57%) in RPBE. An apparent activation energy of sticking is only a rough measure of the saddle's energy from the gas. RPBE has no dispersion term, so can put a state that dispersion binds, as it does a large adsorbed molecule, far too high. The methods' agreement is therefore also counted without it."], "members": [{"member": "Ge, at whichever two nearby dimer atoms give the lowest path (bare Ge and bare Ge)", "r²SCAN+rVV10": -0.48, "HSE06-D3(BJ)": -0.54, "rev-vdW-DF2": -0.28, "RPBE": 0.02}, {"member": "Si, at whichever two nearby dimer atoms give the lowest path (bare Si and bare Si)", "r²SCAN+rVV10": -1.81, "HSE06-D3(BJ)": -1.85, "rev-vdW-DF2": -1.68, "RPBE": -1.3}], "agreement": {"margin": 0.03, "all methods but RPBE": {"on_each_member's_sign": {"agree": 2, "disagree": 0}, "on_each_pair's_order": {"agree": 1, "disagree": 0}}, "all methods": {"on_each_member's_sign": {"agree": 1, "disagree": 0, "too_close_to_tell": 1}, "on_each_pair's_order": {"agree": 1, "disagree": 0}}, "HSE06-D3(BJ) against r²SCAN+rVV10": {"on_each_member's_sign": {"agree": 2, "disagree": 0}, "on_each_pair's_order": {"agree": 1, "disagree": 0}, "mean_difference": -0.05, "mean_absolute_difference_as_percent_of_the_mean_size": 4.4, "mean_absolute_difference_in_changes_between_members_as_percent_of_their_mean_size": 1.5}, "rev-vdW-DF2 against r²SCAN+rVV10": {"on_each_member's_sign": {"agree": 2, "disagree": 0}, "on_each_pair's_order": {"agree": 1, "disagree": 0}, "mean_difference": 0.165, "mean_absolute_difference_as_percent_of_the_mean_size": 14.4, "mean_absolute_difference_in_changes_between_members_as_percent_of_their_mean_size": 5.3}, "RPBE against r²SCAN+rVV10": {"on_each_member's_sign": {"agree": 1, "disagree": 0, "too_close_to_tell": 1}, "on_each_pair's_order": {"agree": 1, "disagree": 0}, "mean_difference": 0.505, "mean_absolute_difference_as_percent_of_the_mean_size": 44.1, "mean_absolute_difference_in_changes_between_members_as_percent_of_their_mean_size": 0.8}}}]}